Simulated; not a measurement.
{"formula": "CaGa2Se4", "space_group": "Cccm", "property": "Bader charges", "method": {"name": "r²SCAN+rVV10, with Bader's analysis of the density", "program": "our DFT code", "known_error": "In our tests on over 100 crystals, our DFT code's and VASP's mean charges of an element differed by 0.01 e in the median, and by about 0.3 e at most, in perchlorates, where our DFT code's match a calculation with all the electrons."}, "notes": ["A Bader charge is not an oxidation state: in a salt it's usually smaller, and in an alloy it also counts how the atoms share the space.", "Our own script averages the atoms' charges, and gives any maximum of the density on a bond between two like atoms of a non-metal or metalloid to those atoms.", "The remaining notes are on the crystal's structure and ground state.", "The gap in r²SCAN+rVV10 is typically 20 to 30% too narrow, by our tests."], "structure": {"cell": {"a": 6.252, "b": 10.542, "c": 10.581}, "sites": [["Ca", "4a", 0, 0, 0.25], ["Ga", "8l", 0.0018, 0.2639, 0], ["Se", "8k", 0.25, 0.25, 0.1746], ["Se", "8l", 0.2296, 0.9236, 0]], "relaxed_in": "r²SCAN+rVV10", "starting_structure": "a calculated one from the Alexandria database"}, "values": {"mean_charges_e": {"Ca": 1.55, "Ga": 1.08, "Se": -0.93}, "mean_basin_volumes_Å3": {"Ca": 14.8, "Ga": 13.4, "Se": 32.8}}, "ground_state": {"method": "r²SCAN+rVV10", "program": "our DFT code", "energy_above_hull_meV_per_atom": 10, "magnetic_order": "none"}, "notes_on_the_results": {"notes": ["The remaining notes are on the crystal's structure and ground state.", "The crystal lies 10 meV per atom above another structure of this formula, a measured one (COD 1537523) in space group Fddd."]}, "run_times": {"this_property": ["Our DFT code, r²SCAN+rVV10 single point with Bader charges (14 atoms, 108 k-points): 29 s on 4 vCPUs (AMD EPYC)."]}}